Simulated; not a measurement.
{"formula": "Li2GeO3", "space_group": "Cmc2_1", "property": "relaxed structure and ground state", "method": {"name": "B3LYP", "program": "dft", "in_general": "The crystal is relaxed with density functional theory in a plane-wave PAW code, using B3LYP, a hybrid functional that was fitted to molecules, with a fifth of exact exchange, with spin. DFT starts from a learned potential's guess (PET-MAD or PET-OMat) where that lies near the starting structure, and from the starting structure too where the guess goes far. A few collinear magnetic orders are tried wherever a moment survives, and the relaxation keeps the starting symmetry unless such an order lowers it. All this is at 0 K, for perfectly ordered crystals, without zero-point energy, spin–orbit coupling, a Hubbard U or long-range dispersion forces. Here r²SCAN relaxes each crystal first and searches its magnetic orders. B3LYP then relaxes it again on a coarser k-mesh, and its energy is corrected to the usual mesh by the change that r²SCAN shows between the two. In HSE06, where we tested it, that leaves an error of about 2 meV per atom in an insulator, and up to 20 in a metal. Where both functionals give a crystal no moments and a gap of over 0.15 eV, and r²SCAN shows that the coarser mesh displaces its structure, that is corrected in the same way."}, "values": {"volume_Å3_per_atom": 10.82, "density_g_per_cm3": 3.44, "formation_energy_eV_per_atom": -2.158, "band_gap_eV": 5.89, "least_direct_gap_eV": 5.96, "magnetic_order": "none"}, "structure": {"cell": {"a": 9.629, "b": 5.491, "c": 4.912}, "sites": [["Li", "8b", 0.1771, 0.1556, 0], ["Ge", "4a", 0, 0.3211, 0.4861], ["O", "4a", 0, 0.3683, 0.853], ["O", "8b", 0.153, 0.1812, 0.3934]], "relaxed_in": "B3LYP", "starting_structure": "a measured one from the Crystallography Open Database", "before_relaxation": {"space_group": "Cmc2_1", "cell": {"a": 9.634, "b": 5.481, "c": 4.843}, "sites": [["Li", "8b", 0.1758, 0.156, 0], ["Ge", "4a", 0, 0.3218, 0.4847], ["O", "4a", 0, 0.3685, 0.855], ["O", "8b", 0.1522, 0.1827, 0.3933]]}}, "measured": ["Measured at an unlisted temperature: a = 9.634 Å, b = 5.481 Å and c = 4.843 Å (Zeitschrift für Kristallographie 154, 77, 1981; COD 8103600). The relaxed volume is 1.6% larger. In the measured cell, the relaxed fractional coordinates put every atom within 0.02 Å of its measured place."], "notes_on_the_results": {"notes": ["Relaxed Li₂GeO₃: space group Cmc2_1, 12 atoms in the primitive cell, 10.82 Å³ per atom, 3.44 g/cm³", "Neighbours: Li has 4 O (2 at 1.94, 1 at 1.95 and 1 at 2.19 Å) [LiO₄ tetrahedron, uneven bonds, angles 101 to 118°]. Ge has 4 O (2 at 1.72, 1 at 1.82 and 1 at 1.83 Å) [GeO₄ tetrahedron, angles 103 to 118°]. O1 has 2 Ge at 1.82 and 1.83 Å (119° apart) and 2 Li at 2.19 Å. O2 has 1 Ge at 1.72 Å and 3 Li (2 at 1.94 and 1 at 1.95 Å). The shortest Li–Li distance is 2.99 Å, Li–Ge 3.07 Å and Ge–Ge 3.15 Å.", "Formation energy: −2.158 eV per atom, from bcc Li (space group Im-3m), Ge (space group Fd-3m) and O₂ molecules.", "Magnetism: no moments.", "r²SCAN had relaxed the crystal to 10.56 Å³ per atom.", "Band gap (B3LYP): 5.89 eV, indirect, from the zone-boundary point k = (0, 0, 0.5) to Γ. The least direct gap is 5.96 eV, at Γ. On this structure r²SCAN's gap is 4.39 eV, and its least direct gap is 4.51 eV. Here k is in the reciprocal axes of the conventional cell."]}, "run_times": {"this_calculation": ["r²SCAN single point, 4 runs (12 atoms): from 5 s (36 k-points) to 34 s (96 k-points, spin-polarised) on 4 vCPUs (Intel Xeon), summing to 85 s.", "r²SCAN relaxation (12 atoms, 96 k-points, 5 steps): 36 s on 4 vCPUs (Intel Xeon).", "B3LYP relaxation (12 atoms, 36 k-points, 6 steps): 59 s on 16 vCPUs (Intel Xeon).", "r²SCAN single point with band energies, 3 runs (12 atoms, 72 k-points): from 9 s to 19 s (both of those: bands at 17 k-points) on 4 vCPUs (Intel Xeon), summing to 47 s.", "B3LYP single point with band energies (12 atoms, 48 k-points, bands at 3 k-points): 16 s on 16 vCPUs (Intel Xeon).", "Together these used 31 vCPU-minutes."]}}